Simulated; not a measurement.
{"formula": "FeNiAs", "space_group": "P4/nmm", "property": "magnetocrystalline anisotropy and orbital moments", "method": {"name": "r²SCAN with spin–orbit coupling, in the projected form, by second variation, summed by tetrahedra", "program": "dft", "known_error": "On 20 ferromagnetic metals in our tests, given their measured structures and orders, it had the measured easy direction for 16 and the anisotropy constant within a factor of two for 10, but another order can reverse its sign. r²SCAN has no unique form for spins that can tilt. On 60 random magnets with small cells, in the DFT code but with smearing, older PAW data and coarser k-meshes, the spin–orbit part in its multicollinear form, which we trust less, differed from the projected form's by a median of 21%, and had the other sign for 6. In the projected form, second variation came within 10% of self-consistent runs for 56 of the 58 of those that had both."}, "notes": ["The anisotropy is for 0 K, and includes the dipolar energy. We haven't tested the orbital moments against measurements.", "The remaining notes are on the crystal's structure and ground state.", "r²SCAN puts the magnetic metals Cr, Fe and Co too low in energy beside many of their compounds, so one that has been made can seem unstable, most of all where that element is among its competing phases.", "In square sheets of Fe in tetrahedra, r²SCAN gives moments that are too large, and often a gap. Real crystals with such sheets are mostly metals, with smaller moments or, as in FeSe and LiFeAs, no magnetic order.", "r²SCAN can give a metal moments that are too large, or that the real one lacks, and can choose the wrong order."], "caution": "Some of these results are doubtful; see the notes after them.", "structure": {"origin_choice": 2, "cell": {"a": 3.564, "c": 6.094}, "sites": [["Fe", "2a", 0.75, 0.25, 0], ["Ni", "2c", 0.25, 0.25, 0.3098], ["As", "2c", 0.25, 0.25, 0.7001]], "relaxed_in": "r²SCAN", "starting_structure": "a calculated one from the Alexandria database"}, "values": {"anisotropy_constant_MJ_per_m3": 0.036, "anisotropy_energy_meV_per_magnetic_atom": 0.0086, "easy_axis": "c", "direction_is_clear_of_the_k_point_error": false, "spin_magnetisation_T": 0.81, "orbital_moments_μB": {"spins along c": {"Fe": 0.045, "Ni": 0.001}, "spins along a": {"Fe": 0.043, "Ni": 0.007}}}, "ground_state": {"method": "r²SCAN", "program": "dft", "energy_above_hull_meV_per_atom": 77, "magnetic_order": "ferromagnetic"}, "notes_on_the_results": {"notes": ["Spin–orbit coupling is added to the collinear state by second variation. In r²SCAN the spin moments within atomic spheres are Fe 2.76, Ni 0.09, As −0.04 μB.", "The easy axis comes out as c. Spins at right angles to it, along a, cost 0.0086 meV per magnetic atom more, so K = 0.0355 MJ/m³, to within about 0.0343 from the k-points and how they are summed. K is too near its error, so which direction is easier isn't settled.", "In meV per magnetic atom, the energy along a less that along c is made of +0.100 from spin–orbit coupling in second variation with smearing, +0.006 from removing the smearing and −0.097 from the dipolar fields between the atoms (without a sample's shape). Half the change in each element's spin–orbit energy is Fe +0.101, Ni +0.058, As −0.062. That splits what two elements cause together equally between them, and would add up to the first part if second order were exact.", "Orbital moments are means over a site's atoms, projected on orthogonalised (Löwdin) atomic orbitals, in second variation, and positive where parallel to the atom's spin.", "The anisotropy field 2|K|/M would be 0.110 T and the hardness 0.26, but no field, magnetic hardness or energy product is given as a value, since K's sign isn't settled.", "The dipolar part is summed over the spin density of the run without spin–orbit coupling. It leaves out each atom's field on itself, taking an atom to be all the points that lie nearest to it. With touching spheres as the atoms, it would be −0.096 meV per magnetic atom, in place of −0.097.", "In its projected form, r²SCAN sees the spin density only along the direction that is being tested, so a tilt of the spins away from that direction has no exchange field.", "The finest k-mesh has 3,888 points. The directions' energies are summed on it by tetrahedra, which have no smearing but converge more slowly with the k-mesh. The density, the spin and orbital moments and the elements' shares have a Gaussian smearing of 0.1 eV. The PAW data and the cutoff, of 561 eV, are the defaults of the DFT code."]}, "run_times": {"this_property": ["r²SCAN single point (6 atoms, 486 k-points, spin-polarised): 13 s on 4 vCPUs (Intel Xeon).", "NumPy and SciPy, dipolar sum over the spin density: 3 s on 4 vCPUs (Intel Xeon).", "r²SCAN single point with force-theorem magnetic anisotropy, continued from the converged state (6 atoms, 486 k-points, 3,888-point k-mesh for the non-self-consistent bands, spin-polarised): 1.8 min on 4 vCPUs (Intel Xeon).", "Together these used 8.2 vCPU-minutes."]}}